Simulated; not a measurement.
{"formula": "CaHgUBr6", "space_group": "P-31c", "property": "effective masses", "method": {"name": "r²SCAN+rVV10 without spin–orbit coupling or phonons, as the bare bands' conductivity masses, averaged over each edge's carriers at 300 K", "program": "The DFT code and BoltzTraP2 26.3.1"}, "notes": ["A carrier's mass is the harmonic mean over directions.", "The distance to the next band is the least at one k-point, among the states within 0.1 eV of the edge.", "A density-of-states mass is that of one band with both spins which would hold as many carriers.", "The moments are held in their order, which a real crystal may have lost at 300 K. Another order, even of nearly the same energy, can halve or double a heavy mass.", "In reality an actinide's 5f bands are much changed by spin–orbit coupling and by correlation, which are left out, so the figures for any edge that is made of them are only a rough guide.", "The remaining notes are on the crystal's structure and ground state.", "A partly filled 5f shell has several states in r²SCAN, and a calculation can end in one that is up to 0.1 eV per atom above the lowest, with another gap and another ranking of the magnetic orders.", "The ground state's moments on uranium are the spins alone, without the orbital moments that spin–orbit coupling brings. The real moments on uranium, and their order, may be quite different, or they may vanish.", "r²SCAN puts the filled 5f levels of uranium too high and the empty ones too low, so the real gap may be much wider than r²SCAN's, as it was by 1.5 to 2 eV in our tests of three dioxides.", "The ground state's two gaps alone don't show whether spin–orbit coupling has inverted the bands.", "With spin–orbit coupling a gap in r²SCAN+rVV10 is usually too narrow, unless the bands are inverted, so it needn't be nearer the real one than the gap without.", "r²SCAN+rVV10 can choose the wrong magnetic order, or give one to a crystal that really has none."], "caution": "Some of these results are doubtful; see the notes after them.", "structure": {"cell": {"a": 7.259, "c": 16.152}, "sites": [["Ca", "2c", "1/3", "2/3", 0.25], ["Hg", "2b", 0, 0, 0], ["U", "2d", "2/3", "1/3", 0.25], ["Br", "12i", 0.0103, 0.3679, 0.6489]], "relaxed_in": "r²SCAN+rVV10", "starting_structure": "a calculated one from the Alexandria database"}, "values": {"electron_mass_mₑ": 14, "electron_masses_by_direction_mₑ": {"in the ab plane": 13, "along c": 16}, "electron_density_of_states_mass_mₑ": 9.3, "effective_density_of_conduction_states_at_300_K_per_cm3": 7.2e+20, "conduction_bottom_at": "M", "distance_to_the_next_conduction_band_of_its_spin_eV": 0.0, "distance_to_the_conduction_bottom_of_the_other_spin_eV": 0.9, "hole_mass_mₑ": 1.2, "hole_masses_by_direction_mₑ": {"in the ab plane": 1.3, "along c": 1.0}, "hole_density_of_states_mass_mₑ": 0.7, "effective_density_of_valence_states_at_300_K_per_cm3": 1.5e+19, "valence_top_at": "Γ", "distance_to_the_next_valence_band_of_its_spin_eV": 0.08, "distance_to_the_valence_top_of_the_other_spin_eV": 0.21}, "ground_state": {"method": "r²SCAN+rVV10", "program": "dft", "energy_above_hull_meV_per_atom": 95, "magnetic_order": "ferromagnetic", "kind_of_order_is_decided_in_this_method": false}, "notes_on_the_results": {"notes": ["Spin–orbit coupling, which is left out, takes much of r²SCAN+rVV10's gap, so the real masses may be far from these, and even several times lighter.", "The gap of these bands, 0.65 eV, is well under HSE06's, 1.73, so their edges may be other states than the real ones, or have other shapes.", "The interpolation failed our checks on a uniform k-mesh of 108 points, so these masses are from one of 256, with any finer points near the band edges.", "The remaining notes are on the crystal's structure and ground state.", "The crystal's strongest bonds, judged by their lengths, formed layers before its relaxation, and now form a three-dimensional network.", "The magnetic order is undecided, since the lowest states are too close to rank with confidence. The spins lie 7.3 Å or more apart and hardly couple, so they would be paramagnetic at all but the lowest temperatures.", "The gap depends on the order: in r²SCAN+rVV10 and on the same k-points, another state, with opposed spins and no net moment, has a gap that is 0.10 eV wider."], "on_the_method": {"known_error": "We have no test on magnets or on bands as narrow as its electrons', whose masses depend strongly on the functional, and whose real carriers often hop as small polarons."}}, "run_times": {"this_property": ["r²SCAN+rVV10 single point with band energies, 12 runs (18 atoms, 75 k-points, spin-polarised): from 19 s (bands at 20 k-points) to 5.3 min (bands at 320 k-points) on 16 vCPUs (Intel Xeon), summing to 19 min.", "BoltzTraP2, band interpolation and Boltzmann transport, 2 runs (18 atoms, 10 bands): 9 s (99 irreducible k-points) and 28 s (408 irreducible k-points) on 4 vCPUs (AMD EPYC).", "Together these used 5.1 vCPU-hours."]}}